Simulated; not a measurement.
{"formula": "K2SnSe3", "space_group": "P-1", "property": "infrared spectrum", "method": {"name": "r²SCAN+rVV10, from the harmonic vibrations at Γ and the Born charges, with the response to a field in r²SCAN", "program": "dft", "known_error": "In our tests of r²SCAN on 200 measured infrared and Raman lines of 41 crystals, half of the frequencies were within 1.6% and nine in ten within 7%, soft ones worst, but no intensity was compared with a measurement."}, "notes": ["By symmetry, the optical modes are 18Ag, seen in Raman spectra alone; and 15Au, seen in infrared spectra alone.", "Only a few kinds of bond are examined in naming a mode's motion, so it may also stretch others.", "The lines are at their harmonic, transverse frequencies. Stability away from Γ wasn't calculated. Intensities are areas, averaged over directions and for a mole of the formula as it's written. A relative one has the largest as 100, and is null where symmetry forbids the line. Only the main shares of the kinetic energy are given.", "The values leave out spin–orbit coupling.", "The remaining notes are on the crystal's structure and ground state.", "A real form can lie above another if it is made at high pressure or temperature. DFT can also misrank two forms, as r²SCAN puts rutile above anatase, and hcp Co above bcc.", "The gap in r²SCAN+rVV10 is typically 20 to 30% too narrow, by our tests."], "caution": "Some of these results are doubtful; see the notes after them.", "values": {"infrared_active_lines": 15, "strongest_line_cm-1": 227, "its_intensity_km_per_mol": 143, "total_intensity_km_per_mol": 728, "highest_polar_longitudinal_frequency_cm-1": 286, "lines": [{"frequency_cm-1": 37, "symmetry": "Ag", "relative_intensity": null, "raman_active": true, "kinetic_energy": "Se 61%, K 23%, Sn 17%", "motion": "turns Sn₂Se₆ groups"}, {"frequency_cm-1": 43, "symmetry": "Ag", "relative_intensity": null, "raman_active": true, "kinetic_energy": "Se 76%, K 18%", "motion": "turns Sn₂Se₆ groups"}, {"frequency_cm-1": 50, "symmetry": "Au", "relative_intensity": 1, "raman_active": false, "kinetic_energy": "Se 73%, K 27%", "motion": "bends Sn₂Se₆ groups"}, {"frequency_cm-1": 56, "symmetry": "Ag", "relative_intensity": null, "raman_active": true, "kinetic_energy": "Se 62%, Sn 25%", "motion": "turns Sn₂Se₆ groups"}, {"frequency_cm-1": 60, "symmetry": "Au", "relative_intensity": 5, "raman_active": false, "kinetic_energy": "Se 87%", "motion": "bends Sn₂Se₆ groups"}, {"frequency_cm-1": 67, "symmetry": "Au", "relative_intensity": 3, "raman_active": false, "kinetic_energy": "Se 48%, K 30%, Sn 22%", "motion": "bends Sn₂Se₆ groups"}, {"frequency_cm-1": 67, "symmetry": "Ag", "relative_intensity": null, "raman_active": true, "kinetic_energy": "Se 69%, K 28%", "motion": "bends Sn₂Se₆ groups"}, {"frequency_cm-1": 73, "symmetry": "Ag", "relative_intensity": null, "raman_active": true, "kinetic_energy": "Se 53%, K 30%, Sn 18%", "motion": "bends Sn₂Se₆ groups"}, {"frequency_cm-1": 79, "symmetry": "Au", "relative_intensity": 3, "raman_active": false, "kinetic_energy": "K 42%, Se 40%, Sn 18%"}, {"frequency_cm-1": 83, "symmetry": "Ag", "relative_intensity": null, "raman_active": true, "kinetic_energy": "Se 39%, K 34%, Sn 28%", "motion": "bends Sn₂Se₆ groups"}, {"frequency_cm-1": 86, "symmetry": "Ag", "relative_intensity": null, "raman_active": true, "kinetic_energy": "Se 60%, Sn 21%, K 19%", "motion": "bends Sn₂Se₆ groups"}, {"frequency_cm-1": 91, "symmetry": "Au", "relative_intensity": 15, "raman_active": false, "kinetic_energy": "Se 54%, K 34%", "motion": "bends Sn₂Se₆ groups"}, {"frequency_cm-1": 94, "symmetry": "Ag", "relative_intensity": null, "raman_active": true, "kinetic_energy": "K 66%, Se 27%"}, {"frequency_cm-1": 100, "symmetry": "Au", "relative_intensity": 41, "raman_active": false, "kinetic_energy": "K 66%, Se 24%"}, {"frequency_cm-1": 105, "symmetry": "Au", "relative_intensity": 38, "raman_active": false, "kinetic_energy": "K 76%, Se 22%"}, {"frequency_cm-1": 106, "symmetry": "Ag", "relative_intensity": null, "raman_active": true, "kinetic_energy": "K 63%, Se 26%"}, {"frequency_cm-1": 108, "symmetry": "Ag", "relative_intensity": null, "raman_active": true, "kinetic_energy": "K 57%, Se 41%"}, {"frequency_cm-1": 109, "symmetry": "Au", "relative_intensity": 16, "raman_active": false, "kinetic_energy": "K 56%, Se 39%"}, {"frequency_cm-1": 113, "symmetry": "Au", "relative_intensity": 5, "raman_active": false, "kinetic_energy": "K 74%, Se 25%"}, {"frequency_cm-1": 114, "symmetry": "Ag", "relative_intensity": null, "raman_active": true, "kinetic_energy": "K 45%, Se 41%"}, {"frequency_cm-1": 119, "symmetry": "Au", "relative_intensity": 63, "raman_active": false, "kinetic_energy": "K 55%, Se 45%"}, {"frequency_cm-1": 122, "symmetry": "Ag", "relative_intensity": null, "raman_active": true, "kinetic_energy": "K 61%, Se 26%"}, {"frequency_cm-1": 126, "symmetry": "Ag", "relative_intensity": null, "raman_active": true, "kinetic_energy": "K 80%, Se 19%"}, {"frequency_cm-1": 132, "symmetry": "Au", "relative_intensity": 46, "raman_active": false, "kinetic_energy": "K 72%, Se 26%"}, {"frequency_cm-1": 132, "symmetry": "Ag", "relative_intensity": null, "raman_active": true, "kinetic_energy": "K 63%, Se 27%"}, {"frequency_cm-1": 181, "symmetry": "Ag", "relative_intensity": null, "raman_active": true, "kinetic_energy": "Se 74%, Sn 25%", "motion": "stretches Sn–Se antisymmetrically"}, {"frequency_cm-1": 189, "symmetry": "Au", "relative_intensity": 29, "raman_active": false, "kinetic_energy": "Se 80%, Sn 18%", "motion": "stretches Sn–Se"}, {"frequency_cm-1": 204, "symmetry": "Ag", "relative_intensity": null, "raman_active": true, "kinetic_energy": "Se 95%", "motion": "stretches Sn–Se"}, {"frequency_cm-1": 220, "symmetry": "Au", "relative_intensity": 44, "raman_active": false, "kinetic_energy": "Se 58%, Sn 41%", "motion": "stretches Sn–Se"}, {"frequency_cm-1": 227, "symmetry": "Au", "relative_intensity": 100, "raman_active": false, "kinetic_energy": "Se 64%, Sn 35%", "motion": "stretches Sn–Se"}, {"frequency_cm-1": 253, "symmetry": "Ag", "relative_intensity": null, "raman_active": true, "kinetic_energy": "Se 54%, Sn 45%", "motion": "stretches Sn–Se symmetrically"}, {"frequency_cm-1": 269, "symmetry": "Ag", "relative_intensity": null, "raman_active": true, "kinetic_energy": "Se 51%, Sn 49%", "motion": "stretches Sn–Se antisymmetrically"}, {"frequency_cm-1": 269, "symmetry": "Au", "relative_intensity": 99, "raman_active": false, "kinetic_energy": "Sn 50%, Se 50%", "motion": "stretches Sn–Se antisymmetrically"}]}, "structure": {"cell": {"a": 6.83, "b": 7.545, "c": 8.573, "alpha": 75.65, "beta": 75.42, "gamma": 67.86}, "sites": [["K", "2i", 0.1094, 0.2087, 0.1071], ["K", "2i", 0.3673, 0.5247, 0.3121], ["Sn", "2i", 0.3464, 0.065, 0.6908], ["Se", "2i", 0.1438, 0.4097, 0.7123], ["Se", "2i", 0.2698, 0.9448, 0.4578], ["Se", "2i", 0.3616, 0.8067, 0.9356]], "relaxed_in": "r²SCAN+rVV10", "starting_structure": "a calculated one from the Materials Project"}, "ground_state": {"method": "r²SCAN+rVV10", "program": "dft", "energy_above_hull_meV_per_atom": 8, "magnetic_order": "none"}, "notes_on_the_results": {"notes": ["The second strongest line, at 269 cm⁻¹, is 99% as strong as the strongest, so a small error could make them change places.", "The Born charges, as means over directions and each element's atoms, are 1.20 for K, 2.52 for Sn and −1.64 for Se. A line's dipole needn't follow from the mean Born charges, since their principal values run from 1.58 to 3.43 for Sn and from −2.50 to −0.95 for Se.", "The remaining notes are on the crystal's structure and ground state.", "The crystal lies 8 meV per atom above another structure of this formula, one built by analogy with a form of K₂SnTe₃, in space group Cmce."]}, "run_times": {"this_property": ["r²SCAN+rVV10 finite-difference Γ-point phonons with their ground state (12 atoms, 48 k-points): 3.3 min on 16 vCPUs (AMD EPYC).", "r²SCAN DFPT permittivity and Born charges with their ground state (12 atoms, 48 k-points, further k-points of its own for the field's response): 34 s on 16 vCPUs (AMD EPYC).", "Together these used 62 vCPU-minutes."]}}